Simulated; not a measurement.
{"material": "Pm-3m LaMg(111) on P6₃/mmc Ti₃Al(0001)", "family": "joints between two conductors", "design": {"substrate": "Ti3Al", "film": "LaMg", "fit": 1}, "method": "One abrupt interface between two stoichiometric slabs in vacuum, at 0 K, with the film strained to the substrate. Indices are on the axes of each space group's standard setting. Each crystal was relaxed beforehand in r²SCAN+rVV10 in VASP. The learned potential PET-MAD ranked its faces and endings, and with D3 chose the arrangement, and but for magnetic metals and some other magnets set the film's thinning and inner displacements and each slab's far face, which DFT holds as they are. r²SCAN+rVV10 in our DFT code (PAW, 480 eV, dipole correction) relaxed up to 6 Å on each side of the interface, and the same atoms of each slab alone, for up to three pairs of endings. The values are those of the pair with the highest work of separation less the cost of its two cuts, which is the potential's less what the bare slabs gain in DFT.", "check_against_measurements": {"summary": "The works were compared with published values for 30 pairs. The 6 pairs of solid elements, whose values rest on estimated surface energies, were 0.27 J/m² off (root mean square), but the 24 of a metal on a carbide, nitride or boride, mostly measured as liquid drops and then raised by 28% (the median by which the solid metals' calculated surface energies exceed their liquids' measured surface tensions), were 1.3 J/m² too high on average, and their differences hardly beat predicting none (1.15 against 1.26 J/m²). The work functions of 41 faces, nearly all of elements, were 0.31 eV off, and 0.11 eV too low on average. Works between other compounds, and the distance, are unchecked. About a fifth of the library was added after this comparison: most of its magnets, ordered alloys and semimetals, every crystal of over 24 atoms, and those with Pr, Nd or a noble gas.", "properties": {"work of separation": {"bar": "missed, with an error in a change of 1.18 J/m², against a bar of 0.45 and 1.44 for predicting no change", "least_change_taken_as_resolved": "1.45 J/m²"}, "contact potential": {"bar": "missed, with an error in a change of 0.41 eV, against a bar of 0.30 and 0.82 for predicting no change", "least_change_taken_as_resolved": "0.45 eV"}}}, "warnings": ["Nothing tests how far the two crystals would react in time, or whether this interface could be grown. Other faces, endings or oxygen contents can give very different values."], "substrate": {"formula": "Ti3Al", "space_group": "P6_3/mmc", "lattice_lengths_A": [5.74, 5.74, 4.624], "face": "(0001)", "cells_in_the_ending": 1, "outer_planes_before_relaxing": "Ti₃Al, Ti₃Al at 2.3 Å", "on_the_relaxed_bare_face": "each element's outermost atom lies at a depth of 0.0 Å for Al and 0.1 Å for Ti", "bare_work_function_eV": 4.36}, "film": {"formula": "LaMg", "space_group": "Pm-3m", "lattice_lengths_A": [3.963, 3.963, 3.963], "face": "(111)", "cells_in_the_ending": 1, "outer_planes_before_relaxing": "La, Mg at 1.1 Å, La at 2.3 Å", "on_the_relaxed_bare_face": "each element's outermost atom lies at a depth of 0.0 Å for La and 0.9 Å for Mg", "note": "The lattice lengths are the unstrained crystal's, and the bare levels the strained film's.", "bare_work_function_eV": 2.57}, "fit": "1 cell of LaMg(111) on 1 of Ti₃Al(0001), with [01-1] along [11-20], in 28.5 Å² and 32 atoms; the film is strained by +2.4% and +2.4% in the plane and −0.8% along its normal", "values": {"work_of_separation_J_per_m2": 2.47, "shortest_distance_across_A": 2.52, "contact_potential_eV": -1.78}, "standard_errors": {}, "definitions": {"work_of_separation_J_per_m2": "The energy to part the interface into two relaxed slabs, with the film still strained.", "shortest_distance_across_A": "The shortest distance between an atom of the substrate and one of the film.", "contact_potential_eV": "The film's work function less the substrate's, on the bare faces that join."}, "search": ["the learned potential PET-MAD, with D3's dispersion, relaxed 32 placings of 2 pairs of endings, and has a work of separation of 2.51 J/m² for this one", "Ti₃Al ends, before relaxing and in one cell of its face, in Ti₃Al, Ti₃Al at 2.3 Å", "LaMg ends, before relaxing and in one cell of its face, in La, Mg at 1.1 Å, La at 2.3 Å"], "other_endings": ["in the same DFT with LaMg ending in Mg, La at 1.1 Å, Mg at 2.3 Å, which ranks 0.16 J/m² behind: contact potential −1.04 eV and work of separation 2.32 J/m², with a bare work function of 3.32 eV for LaMg and Mg–Ti nearest across (its joined cell's furthest atom, of Mg, moved 0.38 Å)"], "bonding": "shortest distance across 2.52 Å (La–Ti, the film's atom first); contacts within 1.17 times their covalent radii and 0.7 Å of both atoms' shortest: La–Ti 3.5 per nm² at 2.52 Å, Mg–Ti 7.0 per nm² at 3.15–3.16 Å", "structure": {"cell_A": [[5.74, 0.0, 0.0], [-2.87, 4.971, 0.0], [0.0, 0.0, 38.4]], "symbols": "Ti Ti Ti Al Ti Ti Ti Al Ti Ti Ti Al Ti Ti Ti Al Ti Ti Ti Al Mg La Mg La Mg La Mg La Mg La Mg La", "substrate_atoms": 20, "positions_from_the_learned_potential_A": [[1.52, 0.87, 7.77], [2.87, 3.21, 7.77], [4.21, 0.88, 7.77], [-0.0, 3.31, 7.67], [1.42, 4.13, 9.99], [0.0, 1.68, 10.0], [-1.41, 4.13, 10.0], [2.87, 1.66, 10.05], [1.46, 0.85, 12.34], [2.87, 3.28, 12.34], [4.28, 0.85, 12.34], [-0.0, 3.31, 12.34], [1.41, 4.13, 14.73], [-0.04, 1.69, 14.64], [-1.42, 4.09, 14.64], [2.87, 1.66, 14.61], [1.38, 0.8, 16.66], [2.84, 3.23, 16.99], [4.22, 0.84, 17.0], [-0.04, 3.29, 17.11], [4.32, 2.43, 30.73], [1.45, 4.08, 29.81], [1.45, 0.77, 28.96], [4.31, 2.43, 27.61], [1.44, 4.09, 26.48], [1.43, 0.77, 25.4], [4.3, 2.43, 24.27], [1.42, 4.09, 23.0], [1.43, 0.77, 22.23], [4.29, 2.45, 20.6], [1.53, 4.18, 19.61], [1.57, 0.9, 19.16]], "relaxed_positions_A": [[1.52, 0.87, 7.77], [2.87, 3.21, 7.77], [4.21, 0.88, 7.77], [-0.0, 3.31, 7.67], [1.42, 4.13, 9.99], [0.0, 1.68, 10.0], [-1.41, 4.13, 10.0], [2.87, 1.66, 10.05], [1.46, 0.85, 12.34], [2.87, 3.28, 12.34], [4.28, 0.85, 12.34], [0.0, 3.31, 12.34], [1.39, 4.12, 14.73], [-0.06, 1.7, 14.64], [-1.43, 4.08, 14.64], [2.87, 1.66, 14.6], [1.38, 0.8, 16.61], [2.79, 3.21, 16.97], [4.17, 0.82, 16.98], [-0.07, 3.28, 17.09], [4.35, 2.45, 30.89], [1.48, 4.11, 29.96], [1.48, 0.79, 29.12], [4.34, 2.45, 27.76], [1.47, 4.11, 26.64], [1.47, 0.8, 25.56], [4.34, 2.46, 24.43], [1.47, 4.11, 23.16], [1.48, 0.8, 22.34], [4.33, 2.46, 20.81], [1.5, 4.16, 19.68], [1.49, 0.84, 19.14]], "largest_force_eV_per_A": 0.032}, "run_times": ["structure search with the learned potential PET-MAD and D3 (32 atoms): 100 s on 16 vCPUs (AMD EPYC).", "r²SCAN+rVV10 relaxation of a slab in our DFT code, 5 runs (12 to 32 atoms): 28 to 90 s each on 16 vCPUs (AMD EPYC, Intel Xeon).", "r²SCAN+rVV10 single point of a slab in our DFT code, 5 runs (12 to 32 atoms): 25 to 80 s each on 16 vCPUs (AMD EPYC, Intel Xeon)."]}